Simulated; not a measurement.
{"formula": "CdZn3Se4", "space_group": "Amm2", "property": "point defect", "of": {"defect": "interstitial Se"}, "method": {"name": "r²SCAN+rVV10 supercell at one k-point, searched from several starting structures in PBEsol, corrected for its size, and set against HSE06's band edges", "program": "VASP 6.6.1, with our DFT code for the band edges and the permittivity, and pydefect 0.10.1 for the correction"}, "notes": ["Charges from +2 to −2 were calculated, in a supercell of 48 atoms whose images lie 10.8 Å apart. There, at one mean-value k-point, away from Γ, VASP relaxed 17 defect structures with PBEsol, and then, with r²SCAN+rVV10, the best at each charge that the defect held. A relaxation stops, often at its first step in the second functional, once it is predicted to gain under 4 meV more in the first or 8 meV in the second, and that gain is counted. One that runs out of steps may have up to 50 meV left. The size correction (after Kumagai and Oba) uses a static permittivity of 9.6 to 9.7 by axis.", "The remaining notes are on the crystal's structure and ground state.", "The gap in r²SCAN+rVV10 is typically 20 to 30% too narrow, by our tests."], "caution": "Some of these results are doubtful; see the notes after them.", "structure": {"cell": {"a": 4.057, "b": 8.147, "c": 11.548}, "sites": [["Cd", "2a", 0, 0, 0], ["Zn", "2a", 0, 0, 0.4969], ["Zn", "4e", 0.5, 0.2486, 0.2477], ["Se", "2b", 0.5, 0, 0.3722], ["Se", "2b", 0.5, 0, 0.8606], ["Se", "4d", 0, 0.2381, 0.6284]], "relaxed_in": "r²SCAN+rVV10", "starting_structure": "a calculated one from the Materials Project"}, "values": {"host_band_gap_eV": 2.03, "stable_charges": [1, 0], "transition_levels": [{"charges": "+1/0", "above_valence_band_eV": 0.19, "below_conduction_band_eV": 1.84}], "formation_energy_with_fermi_level_at_valence_band_top_eV": {"+2": 1.97, "+1": 1.49, "0": 1.68, "-1": 4.27, "-2": 6.58}, "formation_energy_with_fermi_level_in_mid_gap_eV": 1.68, "growth_for_these_energies": {"favours_the_defect": "most", "chemical_potentials_from_elements_at_0_K_eV": {"Se": 0.0}, "in_equilibrium_with": ["the phases into which the crystal would decompose, in its place", "elemental Se"]}, "opposite_growth": {"chemical_potentials_from_elements_at_0_K_eV": {"Se": -1.45}, "in_equilibrium_with": ["the phases into which the crystal would decompose, in its place", "elemental Cd", "solid CdSe from the Materials Project"], "adds_to_formation_energy_eV": 1.45}, "unpaired_electrons": {"+1": 1, "0": 0}, "capture_of_a_carrier": {"charge_before": 1, "captures": "electron", "zero_phonon_line_eV": 1.84, "relaxation_energy_eV": 0.31, "mean_phonon_energy_meV": 22, "huang_rhys_factor": 14.3, "classical_barrier_to_nonradiative_capture_eV": 1.9, "emission_peak_if_radiative_eV": 1.53, "emission_width_at_300_K_eV": 0.31}}, "ground_state": {"method": "r²SCAN+rVV10", "program": "our DFT code", "energy_above_hull_meV_per_atom": 19, "magnetic_order": "none"}, "notes_on_the_results": {"notes": ["Aligned by the mean electrostatic potential, HSE06's valence-band top lies 0.30 eV below r²SCAN+rVV10's, and its conduction-band bottom 0.27 eV above r²SCAN+rVV10's, whose gap is 1.46 eV with the supercell's settings. Unless it is said below, a deep level stays put while those edges move, so its depth changes by that edge's shift.", "At a charge of 0, it has 1 Se at 2.32 Å and 2 Zn at 2.40 to 2.45 Å, and one Se atom has moved 1.2 Å away from it. At a charge of +1, with one unpaired electron and 58% of the atoms' spin on two Se, it has 1 Se at 2.27 Å and 2 Zn at 2.44 to 2.59 Å, and one Se atom has moved 1.0 Å away from it.", "At a charge of +2 it or the atoms near it can rearrange, but the best such structure that was found misses being stable by 0.48 eV where it comes nearest: it has 3 Se at 2.53 to 2.59 Å, 1 Zn at 2.70 Å and 2 Cd at 2.79 Å.", "These energies put the crystal 19 meV per atom above its competing phases of other formulas, which is within the functional's error, so it is taken as level with them, which narrows the chemical potentials' range or fixes them.", "At a charge of +1 the defect can capture an electron from the conduction-band bottom, which frees 1.84 eV. The atoms then move, by 3.6 amu^½ Å in mass-weighted distance, and give 0.31 eV to phonons, so the emission peaks at 1.53 eV. Of that relaxation, 0.09 eV is the correction for the cell's size, mostly for the ions' polarisation beyond it. The motion and its forces are only those within the cell. By the forces that set off that motion, the phonons' mean energy is 22 meV, and so the Huang–Rhys factor is 14. That makes the band 0.19 eV wide at half its height in the cold, and 0.31 eV at 300 K. The two states' parabolas cross 1.9 eV up, which is the classical barrier to capture without light. Any error in HSE06's gap passes into these energies. Stiff modes rule the phonons' mean energy, so the Huang–Rhys factor is a lower bound. In our tests in GaN, this method's emission peaks were 0.15 to 0.9 eV too low.", "The level (+1/0) lies inside r²SCAN's own valence band, and would leave the gap if it moved with that edge to HSE06's. Each charge's spin was chosen at a k-point that splits degenerate levels, and in PBEsol unless another came close there, so a higher one may be the true one. Only its likeliest places were calculated, so a lower one may have been missed. Only the nearest neighbours are listed, so longer bonds may be left out.", "The remaining notes are on the crystal's structure and ground state.", "Another structure of this formula, one from the Materials Project in space group P-43m, lies 6 meV per atom below the crystal."], "on_the_method": {"known_error": "This sort of defect wasn't checked systematically, but donors' levels deeper than 0.1 eV were 0.4 eV from measured ones on average, and anion vacancies' 0.6 eV; formation energies were 0.5 eV off for Schottky and Frenkel pairs, nearly all in halides, and a like calculation of neutral oxygen vacancies was 0.8 eV off."}}, "run_times": {"this_property": ["Our DFT code, r²SCAN single point, 2 runs (8 atoms): 9 s (54 k-points) and 20 s (224 k-points) on 4 vCPUs (AMD EPYC).", "Our DFT code, r²SCAN single point with band energies, 2 runs (8 atoms, 54 k-points): 8 s (bands at 4 k-points) and 14 s (bands at 76 k-points) on 4 vCPUs (AMD EPYC).", "Our DFT code, HSE06 single point (8 atoms, 54 k-points): 24 s on 16 vCPUs (AMD EPYC).", "Our DFT code, r²SCAN single point with band energies (8 atoms, 96 k-points, bands at 4 k-points): 11 s on 4 vCPUs (Intel Xeon).", "Our DFT code, r²SCAN DFPT Γ-point phonons, permittivity and Born charges with their ground state (8 atoms, 80 k-points, 539-point k-mesh for the density and further k-points of its own for the field's response): 2.6 min on 16 vCPUs (Intel Xeon).", "pydefect, finite-size charge corrections, 17 runs: 1 to 3 s each on 4 vCPUs, summing to 39 s.", "Its runs, timed or not, include those on the perfect crystal, and any on an element, but not those behind its hull of competing phases."]}}